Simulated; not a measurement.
{"formula": "C16H20N2OS", "space_group": "P-1", "property": "refractive index and optical absorption", "method": {"name": "r²SCAN+rVV10 by independent particles, moved to HSE06's gap, without excitons, local fields, phonons or spin–orbit coupling", "program": "dft", "known_error": "In our tests on three crystals of molecules or rare-gas atoms the refractive index was 6 to 9% too high, partly because their relaxed cells are denser than the measured ones."}, "notes": ["Local fields, which are strong in a molecule or a molecular ion, would lower the index most along its bonds, and can halve the birefringence, though they hardly changed a carbonate's.", "The onsets rest on HSE06's gap, which is too narrow in such crystals, and leave out excitons, which lower a real edge and so take back much of that error, or reverse it. In our two tests, that gap lay 0.3 and 0.4 eV above the measured edge of absorption.", "Coordinates of k are in the reciprocal axes of the conventional cell.", "The remaining notes are on the crystal's structure and ground state.", "In a crystal of molecules, the gap in r²SCAN+rVV10 was typically 35 to 45% narrower than by G₀W₀ in our tests."], "caution": "The crystal's structure or ground state is in some doubt; see the notes after the results.", "structure": {"cell": {"a": 6.808, "b": 8.374, "c": 14.2, "alpha": 92.33, "beta": 90.45, "gamma": 114.7}, "sites": [["C", "2i", -0.0071, 0.1137, 0.3706], ["C", "2i", 0.0317, 0.1568, 0.1062], ["C", "2i", 0.0645, 0.8989, 0.7244], ["C", "2i", 0.0953, 0.1653, 0.2087], ["C", "2i", 0.0873, 0.7312, 0.9121], ["C", "2i", 0.099, 0.7192, 0.4053], ["C", "2i", 0.1117, 0.4728, 0.8773], ["C", "2i", 0.2054, 0.6594, 0.3259], ["C", "2i", 0.2202, 0.7603, 0.2371], ["C", "2i", 0.2092, 0.1889, 0.3997], ["C", "2i", 0.2643, 0.789, 0.9725], ["C", "2i", 0.3115, 0.2385, 0.2388], ["C", "2i", 0.3719, 0.2504, 0.3338], ["C", "2i", 0.3725, 0.6791, 0.9879], ["C", "2i", 0.3945, 0.6735, 0.6352], ["C", "2i", 0.4338, 0.6872, 0.3559], ["H", "2i", 0.0584, 0.2874, 0.617], ["H", "2i", 0.0707, 0.9789, 0.9178], ["H", "2i", 0.1313, 0.9359, 0.5774], ["H", "2i", 0.0759, 0.6388, 0.4664], ["H", "2i", 0.1115, 0.5192, 0.308], ["H", "2i", 0.1763, 0.202, 0.0632], ["H", "2i", 0.2008, 0.8561, 0.4276], ["H", "2i", 0.2336, 0.9585, 0.7471], ["H", "2i", 0.2522, 0.1985, 0.4742], ["H", "2i", 0.3113, 0.727, 0.1829], ["H", "2i", 0.2991, 0.9025, 0.2535], ["H", "2i", 0.3228, 0.9167, 1.0092], ["H", "2i", 0.3613, 0.4339, 0.9438], ["H", "2i", 0.2874, 0.6325, 0.6948], ["H", "2i", 0.3545, 0.5591, 0.5866], ["H", "2i", 0.4367, 0.2881, 0.187], ["H", "2i", 0.3567, 0.7692, 0.5978], ["H", "2i", 0.4288, 0.6118, 0.4175], ["H", "2i", 0.5139, 0.6461, 0.2997], ["H", "2i", 0.4672, 0.1735, 0.6252], ["O", "2i", 0.4671, 0.2851, 0.9583], ["N", "2i", 0.0075, 0.571, 0.8653], ["N", "2i", 0.2882, 0.5204, 0.9355], ["S", "2i", 0.0362, 0.2694, 0.8169]], "relaxed_in": "r²SCAN+rVV10", "starting_structure": "a measured one from the Crystallography Open Database"}, "values": {"refractive_index_at_long_wavelengths": 1.74, "electronic_permittivity": 3.03, "refractive_index_at_589_nm": 1.78, "refractive_index_at_589_nm_by_polarisation": {"at 45° from c": 1.67, "at 30° from b": 1.74, "at 50° from a": 1.93}, "birefringence_at_long_wavelengths": 0.228, "birefringence_at_589_nm": 0.26, "abbe_number": 23, "onset_of_direct_absorption_at_1_per_μm_eV": 4.15, "onset_above_band_gap_eV": 0.09, "onset_of_direct_absorption_at_10_per_μm_eV": 4.15, "direct_absorption_at_589_nm_per_μm": 0, "efficiency_of_an_ideal_solar_cell_0.5_μm_thick_by_direct_absorption_percent": 0.0}, "ground_state": {"method": "r²SCAN+rVV10", "program": "dft", "energy_above_hull_meV_per_atom": 131, "magnetic_order": "none"}, "notes_on_the_results": {"notes": ["Every transition is moved up by 0.79 eV, which makes the least direct gap 4.15 eV, as in HSE06. The band gap in HSE06 is 4.07 eV, and without phonons nothing is absorbed between the two.", "The transition across r²SCAN+rVV10's least direct gap, at the zone-boundary point k = (0.5, 0, −0.5), is weak: its Kane energy 2|p|²/m is 0.80 eV, as a mean over polarisations. The first transition at that point whose mean Kane energy is 1 eV or more lies 0.75 eV higher. But absorption is strong just above that gap, so the transition across the least direct gap doesn't describe the edge.", "Some polarisation reaches 1 per μm at 4.15 eV, and at 4.55 eV all of them do, a spread of 0.40 eV. The first polarisation lies at 48° from c and the last at 45° from c, 83° apart.", "Up to 11 eV, the mean ε₂, smoothed by 0.1 eV, has peaks of 1.9 at 5.0 eV, 4.6 at 5.9 eV, 4.0 at 6.2 eV and 1.8 at 8.6 eV.", "The remaining notes are on the crystal's structure and ground state.", "Its volume ends 8% smaller and its cell's a ends 6% shorter than in the measured structure from which it began. The calculation leaves out thermal and zero-point expansion."]}, "run_times": {"this_property": ["HSE06 single point with band energies (80 atoms, 12 k-points, bands at 6 k-points): 42 s on 32 vCPUs (Intel Xeon).", "r²SCAN+rVV10 single point with independent-particle optics (80 atoms, 24 k-points, 12-point k-mesh for the optics, 290 bands, k·p interpolation between the k-points): 48 s on 16 vCPUs (AMD EPYC).", "r²SCAN+rVV10 single point with independent-particle optics (80 atoms, 24 k-points, 1 k-point for the optics, 109 empty bands): 77 s on 16 vCPUs (Intel Xeon).", "Together these used 56 vCPU-minutes."]}}